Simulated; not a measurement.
{"formula": "Sc6TeSe3S2", "space_group": "C2/m", "property": "band gap", "method": {"name": "HSE06, without phonons or spin–orbit coupling", "program": "dft", "known_error": "In our tests HSE06 closed several narrow gaps, of up to 0.3 eV, and an optical one of 0.75 eV. A zero can also be false where the real crystal has a lower symmetry."}, "notes": ["The calculation keeps the crystal's symmetry, so it could miss a gap that needs orbitals or charges to order, or atoms to pair."], "values": {"band_gap_eV": 0.0, "band_gap_with_spin_orbit_eV": null}, "structure": {"cell": {"a": 16.85, "b": 3.854, "c": 7.746, "beta": 103.75}, "sites": [["Sc", "4i", 0.1729, 0, 0.5685], ["Sc", "4i", 0.1766, 0, 0.1223], ["Sc", "4i", 0.4859, 0, 0.7201], ["Te", "2a", 0, 0, 0], ["Se", "2c", 0, 0, 0.5], ["Se", "4i", 0.3382, 0, 0.1639], ["S", "4i", 0.3298, 0, 0.659]], "relaxed_in": "r²SCAN", "starting_structure": "a calculated one from the Alexandria database"}, "ground_state": {"method": "r²SCAN", "program": "dft", "energy_above_hull_meV_per_atom": 88, "band_gap_eV": 0.0, "band_gap_with_spin_orbit_eV": 0.0, "magnetic_order": "none"}, "notes_on_the_results": {"notes": ["HSE06 with spin–orbit coupling wasn't run, since so plain a metal would have no gap with it either."]}, "run_times": {"this_property": ["HSE06 single point with band energies (12 atoms, 80 k-points, bands at 12 k-points): 71 s on 16 vCPUs (Intel Xeon)."]}}